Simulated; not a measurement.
{"step": "CH2CHCO* + O* → CHCHCO* + OH*", "face": "Ru(0001)", "about": "Part of a network of reactions for the thermal atomic layer deposition of Ru on itself. The slab was cut from the crystal at rev-vdW-DF2's lattice (a = 2.711, c = 4.276 Å), and is 6.4 Å thick, with its lowest 50% of atoms held. In rev-vdW-DF2's tests of this slab with Cl, CO and an adatom, a finer k-mesh than the energies' moved an energy of adsorption by up to 0.01 eV (0.5%), a wider cell (where the site was the same) by 0.01 eV (0.6%), and more held layers by 0.07 eV (3.3%), where the percentages are of those energies' mean size.", "method": "Plane-wave PAW DFT in our DFT code. rev-vdW-DF2 made the structures and vibrations, from starts that learned potentials proposed, and r²SCAN+rVV10, optB88-vdW and RPBE are single points on those structures. optB88-vdW is close kin to rev-vdW-DF2, so their agreement shows little, and RPBE has no dispersion, so it binds large fragments too weakly. A star marks what is adsorbed. Each fragment is alone in its cell on a clean face, where a film that grows is crowded and rough. Energies are electronic, with no zero-point energy unless they say so. The slab is Ru64, with its lowest 32 atoms held, in a cell of 1.02 nm² by 22.5 Å, with a dipole correction. Its k-mesh is 2×2 shifted for structures and 3×3 shifted for energies, which are extrapolated from a Gaussian smearing of 0.2 eV. Each energy had a search for lower electronic states. rev-vdW-DF2's also tested for a magnet, and the other methods have spin only where it found one. Wavenumbers are with the slab held still, so by the reduced mass the stretch of a bond to one of its atoms is too low, by up to about half where that atom is much the lighter. Reactants and products are each at their lowest found, and apart, from runs that aren't among those timed here. Atoms count as bonded within 1.22 times the sum of their covalent radii plus 0.1 Å, and hollows of different stacking aren't told apart.", "search": "The learned potential PET-MAD began 18 scans and 40 guesses with the bonds half made, and refined the lowest, which it also tried at 24 other places. Another learned potential climbed from 32 copies of the lowest tops. DFT tried 3 of the lowest paths, and a lower one may exist. Moves between sites and conformers are taken to be faster than the step. One calculator jumped between all these structures, which is the likely cause of any warning on its trajectory's energy.", "known_errors": ["Against 15 barriers of small molecules on Ru, Rh, Ir and NiAl, derived from measurements (three are those of functionals that match molecular beams, one of them RPBE), the mean absolute error was 0.41 eV (46% of the mean size) in rev-vdW-DF2, 0.50 (55%) in r²SCAN+rVV10, 0.35 (39%) in optB88-vdW and 0.16 (18%) in RPBE. On average rev-vdW-DF2 put the 7 from the gas 0.56 eV (77%) too low, the 5 splittings on the surface 0.29 eV (31%) too low and the 3 recombinations 0.28 eV (22%) too high. In rev-vdW-DF2, 29 differences between them of over 0.2 eV (0.87 on average) were 58% off, and 86% had the right sign. So rev-vdW-DF2 missed our pass mark (0.2 eV and 25%, with differences under 50% off and 85% right in sign). RPBE met it. Trends between faces are barely tested. No measured case had a halogen, a precursor or a large ligand, or was on Mo or a silicide.", "A random 162 steps were searched again on PET-MAD alone, about three times as hard and from another seed. In rev-vdW-DF2 its top was over 0.1 eV lower (about 14% of a typical barrier) in 24, and that much higher in 11. Only 10 of the lower ones were converged saddles that lead to the products, and those were at most 0.5 eV lower.", "As a test of the program alone, VASP made r²SCAN+rVV10 single points on the same structures for 1099 steps of smaller fragments without spin. Its barriers differed from our DFT code's by a mean 0.004 eV (0.6% of their mean size), and by at most 0.03."], "outcome": "The top is a saddle that was converged on DFT's forces, with a negative curvature along its mode. DFT relaxations from its two sides gave the structures before and after it. Those could stop at 0.05 eV/Å, so either may be a shelf and no true minimum.", "top_above_the_reactants_eV": {"rev-vdW-DF2": 1.48, "r²SCAN+rVV10": 1.61, "optB88-vdW": 1.51, "RPBE": 1.46, "range": "0.15 eV, 10% of their mean size (0.13 eV without RPBE)"}, "reaction_energy_eV": {"rev-vdW-DF2": 0.37, "r²SCAN+rVV10": 0.41, "optB88-vdW": 0.38, "RPBE": 0.37, "range": "0.04 eV, 10% of their mean size (0.04 eV without RPBE)", "signs": "agree"}, "rates": {"about": "By transition-state theory, at kT/h over the highest in free energy of the top and the two sides, with no tunnelling, diffusion or count of equivalent paths. Where two fragments meet, a constant is per site, and is to be multiplied by both coverages. The adsorbate's atoms vibrate harmonically on a rigid slab, with imaginary modes and those under 50 cm⁻¹ raised to that, which understates the entropy of what is loosely bound.", "°C": [200, 300, 400], "forward": {"rev-vdW-DF2_zero_point_change_to_the_top_eV": -0.13, "rev-vdW-DF2_prefactor_over_the_top_at_300_°C_per_s": "1.0e+13", "log10_rate_constant_per_s": {"rev-vdW-DF2": [-1.5, 1.1, 2.9], "r²SCAN+rVV10": [-2.9, 0.0, 2.0], "optB88-vdW": [-1.8, 0.9, 2.7], "RPBE": [-1.3, 1.3, 3.1], "range": [1.6, 1.3, 1.1], "range_without_RPBE": [1.4, 1.1, 0.9]}}, "backward": {"rev-vdW-DF2_zero_point_change_to_the_top_eV": -0.1, "rev-vdW-DF2_prefactor_over_the_top_at_300_°C_per_s": "4.4e+12", "log10_rate_constant_per_s": {"rev-vdW-DF2": [1.8, 3.7, 5.0], "r²SCAN+rVV10": [0.9, 2.9, 4.4], "optB88-vdW": [1.7, 3.6, 5.0], "RPBE": [2.0, 3.9, 5.2], "range": [1.1, 1.0, 0.8], "range_without_RPBE": [0.9, 0.8, 0.6]}}}, "in_rev-vdW-DF2": {"apart": {"CH2CHCO*": "C to 2 Ru; H to 1 Ru; C to 1 Ru; C to 3 Ru; O to 1 Ru", "O*": "O to 3 Ru", "CHCHCO*": "C to 3 Ru (×2); C to 1 Ru; O to 1 Ru", "OH*": "O to 3 Ru"}, "along_the_path": {"before": {"eV_against_the_top_on_the_structures_mesh": -1.14, "parting_C1–H2_Å": 1.11, "forming_H2–O8_Å": 2.34, "bonded": "C to 2 Ru; C to 1 Ru; C to 3 Ru; O to 1 Ru; O to 3 Ru"}, "top": {"eV_against_the_top_on_the_structures_mesh": 0.0, "parting_C1–H2_Å": 1.54, "forming_H2–O8_Å": 1.31, "bonded": "C to 2 Ru; H to 1 Ru; C to 1 Ru; C to 3 Ru; O to 1 Ru; O to 3 Ru"}, "after": {"eV_against_the_top_on_the_structures_mesh": -0.95, "parting_C1–H2_Å": 3.14, "forming_H2–O8_Å": 0.97, "bonded": "C to 3 Ru (×2); C to 1 Ru; O to 1 Ru; O to 3 Ru"}}, "at_the_top": {"bonds_to_the_slab_Å": {"C1–Ru(s)": [2.13, 2.29], "H2–Ru(s)": [1.86], "C4–Ru(s)": [2.25], "C6–Ru(s)": [2.05, 2.38, 2.4], "O7–Ru(s)": [2.1], "O8–Ru(s)": [2.07, 2.11, 2.15]}, "own_bonds_Å": {"C1–H3": 1.1, "C1–C4": 1.43, "C4–H5": 1.1, "C4–C6": 1.44, "C6–O7": 1.31}, "bader_charge_e": -1.49, "bader_charges_e": {"C1": -0.38, "H2": 0.37, "H3": 0.05, "C4": -0.09, "H5": 0.07, "C6": 0.43, "O7": -1.02, "O8": -0.92}, "work_function_eV": {"clean": 5.3, "with_it": 5.01}, "d_band_centre_of_the_bonded_atoms_when_clean_eV": -1.46, "largest_move_of_a_slab_atom_Å": 0.13, "wavenumbers_cm-1": "1615i 143 205 215 294 306 342 351 415 426 468 545 581 758 860 961 1022 1117 1199 1230 1329 1441 2943 3024", "structure_Å": "C1 0.00 0.00 1.81; H2 1.29 0.86 1.83; H3 -0.74 0.58 2.39; C4 0.19 -1.35 2.26; H5 -0.40 -1.74 3.09; C6 1.18 -2.21 1.66; O7 1.27 -3.46 2.04; O8 2.29 1.58 1.41; Ru(s) -0.50 -1.47 0.12; Ru(s) 0.83 0.82 0.02; Ru(s) 0.90 -3.91 0.02; Ru(s) 2.25 -1.58 0.02; Ru(s) 3.64 0.78 0.07; Ru(s) 2.23 3.21 0.07"}}, "run_times": ["a search for a fragment's poses with the learned potential PET-MAD (71 atoms): 357 s on 16 vCPUs (AMD EPYC).", "a search for a step's saddles with the learned potential PET-MAD (72 atoms): 1,093 s on 16 vCPUs (Intel Xeon).", "rev-vdW-DF2 search for a saddle and its ends in our DFT code, with the learned potential PET-MAD choosing the steps (72 atoms): 517 s on 16 vCPUs (AMD EPYC).", "rev-vdW-DF2 relaxation of a slab in our DFT code (64 atoms): 29 s on 16 vCPUs (AMD EPYC).", "rev-vdW-DF2 single point on a slab in our DFT code, with a search for lower electronic states, 3 runs (64 to 72 atoms): 16 to 334 s each on 16 vCPUs (AMD EPYC).", "r²SCAN+rVV10 single point on a slab in our DFT code, with a search for lower electronic states, 2 runs (64 to 72 atoms): 130 to 142 s each on 16 vCPUs (AMD EPYC).", "optB88-vdW single point on a slab in our DFT code, with a search for lower electronic states, 2 runs (64 to 72 atoms): 32 to 62 s each on 16 vCPUs (AMD EPYC, Intel Xeon).", "RPBE single point on a slab in our DFT code, with a search for lower electronic states, 2 runs (64 to 72 atoms): 24 to 45 s each on 16 vCPUs (AMD EPYC).", "searches for saddles and their ends with a learned potential, and not DFT (72 atoms): 17 s on one shared H100.", "rev-vdW-DF2 force constants of an adsorbate by finite differences in our DFT code, 2 runs (72 atoms): 361 to 679 s each on 16 vCPUs (AMD EPYC)."]}